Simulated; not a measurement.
{"material": "amorphous Bi₄₀Al₃₄Hf₂₆ oxide", "family": "optical oxide films and glasses", "design": {"base": "Hf", "second": "Bi", "second_percent": 40, "third": "Al", "third_percent": 34, "fourth": null, "fourth_percent": 0}, "nominal_atomic_percent": {"Al": 12.93, "Bi": 15.21, "Hf": 9.89, "O": 61.98}, "method": "One cell of this glass, which learned potentials quenched from the melt and DFT then relaxed. One cell's values scatter about the glass's. Springs kept the hot anions from pairing. So fast a quench leaves more disorder than a real glass has, and the composition may really crystallise or unmix. VASP then calculated the cells in r²SCAN+rVV10 at one k-point, without spin. A cell counts as relaxed if no force is over 0.15 eV/Å. A learned potential proposes how the ions follow a strain or a field, and directions in which it slides are pinned. That can leave one cell's modulus a fifth too high. The moduli are Voigt's averages, an upper bound. Neighbours are counted within 1.32 times the cation's usual distance to its three nearest anions, and their means are over the cations. The mean bond length averages each kind of bond's median. The formation energy is from the elements' crystals and molecules, whose runs had their own cutoff and k-meshes, with no correction. The electrons' responses are plain r²SCAN's. ε∞ and the Born charges are from our DFT code, by perturbation theory on a 3×3×3 mesh, and the ions' part of κ from its r²SCAN+rVV10 forces at one k-point. For the charges and the ions' part, our DFT code first relaxed each cell's atoms and volume again, in r²SCAN+rVV10. ε∞, the other values and any relaxed structure shown are of the cells as VASP had relaxed them. The spectrum is VASP's, of independent electrons on a 2×2×2 mesh, with the empty bands raised by HSE06's shift. Tauc's line is fitted where α is 30,000 to 200,000 per cm, and no gap is given where it ends well below the cells' lowest transitions. The index is at 633 nm, from our DFT code's ε∞, with that spectrum's dispersion.", "check_against_measurements": {"summary": "Against measurements on dense films and bulk glasses of oxides and oxynitrides, this method's mean error, and its root-mean-square error in a change, were: density 1% low and 5% (45 cases); Young's modulus 18% low and 21% (29 cases); index 1% high and 3% (34 cases); dielectric constant κ 3% low and 37% (76 cases); Tauc gap 13% low and 23% (31 cases, and 1 with no value). Over amorphous materials of all sorts, they were 1% high and 2% for 50 bond lengths, and 1% high and 13% for 53 coordination numbers. No formation energy or thermal conductivity was compared. Those cases had ε∞, the Born charges and the forces from VASP, so the index and κ with our DFT code's haven't been compared with measurements.", "properties": {"density": {"bar": "met", "least_change_taken_as_resolved": "12%"}, "Young's modulus": {"bar": "missed, with an error in a change of 21% (23% among films), against a bar of 11% and 64% for predicting no change", "least_change_taken_as_resolved": "26%"}, "refractive index": {"bar": "missed, with an error in a change of 4.1% among films, against a bar of 3.5% and 19% for predicting no change", "least_change_taken_as_resolved": "7%"}, "dielectric constant κ": {"bar": "missed, with an error in a change of 37% (45% among films), against a bar of 15% and 90% for predicting no change", "least_change_taken_as_resolved": "57%"}, "Tauc gap": {"bar": "missed, with an error in a change of 23%, against a bar of 9% and 39% for predicting no change", "least_change_taken_as_resolved": "26%"}, "mean bond length": {"bar": "missed, with an error in a change of 2.7% among films, against a bar of 2% and 22% for predicting no change", "least_change_taken_as_resolved": "4%"}, "mean coordination number": {"bar": "missed, with an error in a change of 13% (15% among films), against a bar of 10% and 69% for predicting no change", "least_change_taken_as_resolved": "17%"}}}, "atoms_in_the_cell": {"Al": 13, "Bi": 15, "Hf": 10, "O": 62}, "density_g_per_cm3": 7.838, "youngs_modulus_gpa": 105.365, "mean_coordination": 5.553, "mean_bond_length_angstrom": 2.117, "formation_energy_ev_per_atom": -2.659, "static_dielectric_constant": 25.815, "refractive_index": 2.203, "tauc_gap_ev": 3.535, "bulk_modulus_gpa": 87.843, "shear_modulus_gpa": 40.522, "electronic_dielectric_constant": 4.613, "hse06_gap_between_levels_at_gamma_ev": 3.66, "failures": [], "structure_from_the_learned_potential": {"cubic_cell_side_angstrom": 11.076, "positions_angstrom": {"Al": [[9.879, 9.585, 2.078], [6.266, 3.055, 3.477], [4.73, 2.908, 0.425], [5.158, 9.419, 3.04], [7.069, 8.16, 1.651], [9.581, 8.894, 10.61], [6.192, 6.749, 6.739], [2.005, 1.593, 1.12], [6.874, 9.046, 5.186], [5.937, 4.383, 9.032], [6.437, 6.3, 3.702], [0.76, 5.564, 5.741], [7.181, 6.725, 9.728]], "Bi": [[2.162, 4.562, 3.011], [3.143, 6.392, 8.282], [3.38, 2.186, 8.284], [0.985, 2.101, 5.78], [7.359, 4.8, 1.251], [4.529, 9.841, 7.868], [1.733, 10.234, 3.585], [10.38, 6.172, 2.113], [4.238, 6.678, 0.864], [10.984, 0.595, 9.359], [1.297, 4.453, 10.328], [1.792, 8.744, 10.361], [10.091, 1.968, 1.586], [8.665, 4.802, 5.598], [8.482, 0.811, 5.678]], "Hf": [[4.415, 4.527, 5.811], [8.842, 3.746, 8.685], [10.615, 8.809, 5.42], [7.226, 0.196, 2.35], [8.31, 9.408, 7.905], [4.779, 0.816, 5.04], [10.405, 6.761, 8.203], [3.475, 7.448, 4.413], [4.523, 10.613, 11.056], [7.326, 0.929, 9.713]], "O": [[8.639, 8.763, 1.057], [4.776, 5.664, 4.112], [1.05, 1.773, 7.894], [5.965, 6.261, 8.543], [10.837, 9.825, 0.611], [9.286, 0.058, 2.678], [6.664, 8.488, 7.146], [0.822, 4.756, 1.243], [0.663, 1.798, 10.989], [4.384, 6.761, 6.4], [1.738, 8.405, 4.977], [0.938, 1.789, 2.54], [8.945, 10.315, 9.722], [7.761, 1.004, 0.597], [11.068, 3.997, 6.025], [1.142, 5.998, 7.605], [7.073, 4.584, 3.567], [2.61, 8.39, 8.358], [9.358, 4.251, 1.781], [8.598, 3.005, 6.765], [5.071, 2.81, 4.749], [10.448, 4.888, 9.501], [2.892, 3.009, 6.305], [3.314, 10.744, 9.397], [5.273, 1.422, 10.684], [2.231, 6.488, 10.508], [4.539, 0.846, 7.136], [3.413, 9.02, 2.935], [10.861, 7.745, 9.988], [6.531, 7.137, 0.209], [8.467, 7.821, 9.329], [6.076, 10.362, 9.391], [10.545, 6.781, 5.956], [5.016, 4.331, 10.525], [7.031, 7.184, 5.11], [3.945, 8.552, 11.028], [10.207, 8.743, 7.562], [6.962, 2.828, 9.001], [7.666, 5.006, 9.879], [0.126, 10.694, 5.395], [9.411, 1.989, 9.556], [2.701, 6.557, 2.604], [5.514, 7.562, 2.586], [5.962, 9.79, 1.272], [2.956, 0.153, 1.046], [7.462, 1.792, 3.611], [7.842, 6.648, 2.458], [2.884, 0.374, 4.845], [6.532, 10.937, 5.533], [6.425, 4.985, 6.263], [7.142, 9.376, 3.33], [2.488, 5.518, 5.222], [0.301, 5.384, 3.79], [5.673, 3.078, 1.869], [8.623, 9.499, 5.734], [3.017, 2.983, 0.816], [10.401, 8.57, 3.399], [8.061, 0.345, 7.723], [5.008, 8.958, 4.843], [8.838, 5.594, 7.594], [5.244, 0.207, 3.169], [4.649, 3.971, 7.83]]}}, "structure_relaxed_by_dft": {"cubic_cell_side_angstrom": 10.988, "positions_angstrom": {"Al": [[9.818, 9.526, 2.094], [6.251, 3.025, 3.481], [4.695, 2.908, 0.432], [5.135, 9.365, 3.011], [7.024, 8.086, 1.683], [9.483, 8.831, 10.543], [6.14, 6.698, 6.688], [1.981, 1.583, 1.106], [6.831, 9.01, 5.164], [5.836, 4.386, 8.935], [6.401, 6.225, 3.698], [0.786, 5.461, 5.75], [7.118, 6.69, 9.664]], "Bi": [[2.145, 4.459, 2.99], [3.151, 6.421, 8.248], [3.242, 2.105, 8.204], [0.984, 1.931, 5.561], [7.287, 4.753, 1.234], [4.43, 9.67, 7.857], [1.75, 10.122, 3.371], [10.311, 6.129, 2.109], [4.191, 6.603, 0.845], [10.874, 0.548, 9.241], [1.307, 4.387, 10.219], [1.753, 8.694, 10.333], [9.974, 1.968, 1.478], [8.746, 4.749, 5.505], [8.487, 0.841, 5.589]], "Hf": [[4.373, 4.439, 5.78], [8.744, 3.736, 8.58], [10.642, 8.77, 5.433], [7.192, 0.209, 2.336], [8.264, 9.349, 7.827], [4.72, 0.767, 5.013], [10.359, 6.693, 8.174], [3.47, 7.369, 4.369], [4.493, 10.527, 10.982], [7.252, 0.948, 9.608]], "O": [[8.584, 8.704, 1.086], [4.734, 5.567, 4.063], [1.038, 1.654, 7.711], [5.89, 6.262, 8.488], [10.746, 9.818, 0.607], [9.229, 0.074, 2.699], [6.59, 8.466, 7.091], [0.806, 4.673, 1.237], [0.714, 1.796, 10.826], [4.34, 6.774, 6.319], [1.763, 8.388, 4.918], [0.913, 1.795, 2.512], [8.848, 10.254, 9.669], [7.69, 1.037, 0.587], [10.9, 3.942, 5.99], [1.173, 5.808, 7.623], [7.058, 4.543, 3.57], [2.34, 8.384, 8.257], [9.293, 4.182, 1.752], [8.493, 2.965, 6.676], [5.099, 2.737, 4.759], [10.342, 4.853, 9.435], [2.905, 2.873, 6.177], [3.215, 10.68, 9.369], [5.208, 1.432, 10.587], [2.225, 6.41, 10.461], [4.426, 0.712, 7.074], [3.412, 8.918, 2.81], [10.762, 7.669, 9.984], [6.497, 7.062, 0.247], [8.405, 7.775, 9.263], [6.007, 10.285, 9.328], [10.552, 6.747, 5.97], [4.984, 4.361, 10.487], [6.949, 7.149, 5.088], [3.987, 8.463, 10.782], [10.191, 8.711, 7.55], [6.846, 2.833, 8.867], [7.595, 4.976, 9.798], [0.116, 10.703, 5.43], [9.317, 2.001, 9.494], [2.644, 6.483, 2.59], [5.472, 7.49, 2.627], [5.928, 9.695, 1.255], [2.921, 0.127, 1.116], [7.491, 1.809, 3.562], [7.825, 6.59, 2.469], [2.796, 0.431, 4.672], [6.527, 10.89, 5.464], [6.326, 4.928, 6.278], [7.092, 9.299, 3.309], [2.484, 5.458, 5.211], [0.29, 5.31, 3.798], [5.634, 3.057, 1.878], [8.6, 9.408, 5.69], [2.989, 2.98, 0.825], [10.382, 8.512, 3.396], [8.045, 0.37, 7.661], [4.927, 9.008, 4.82], [8.768, 5.587, 7.516], [5.216, 0.242, 3.112], [4.44, 4.031, 7.838]]}}, "run_times": ["r²SCAN response to a field in our DFT code, 8 runs (100 atoms): 31 to 49 s each on one H100.", "r²SCAN+rVV10 relaxation in our DFT code, 4 runs (100 atoms): 122 to 184 s each on 8 vCPUs (Intel Xeon).", "r²SCAN+rVV10 force constants in our DFT code, along moves proposed by the learned potential PET-MAD-S 1.6, 4 runs (100 atoms): 171 to 378 s each on 8 vCPUs (AMD EPYC, Intel Xeon)."]}